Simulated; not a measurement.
{"subject": "Segregation of Cl to the coincidence interface of Ru(0001) with Ta-terminated WC-type TaN(0001)", "series": ["Guests at the coincidence interface of Ru(0001) with Ta-terminated WC-type TaN(0001), in which the guest changes", "Cl at the interfaces of Ru (hcp), in which the other material or the faces that meet changes"], "method": "Plane-wave PAW r²SCAN, at a cutoff of 510 eV, with no spin–orbit coupling, zero-point energy or entropy. The periodic cell has 187 sites and one guest for every 1.01 nm² of the interface, 10.8 Å from its images. Its size is fixed, and its second interface, whose atoms are held, is 13.0 Å away across the Ru. The learned potential PET-MAD proposed forms at the interface from 84 starts. r²SCAN relaxed 12 of those forms, mostly the likeliest to be lowest. The perfect crystal, in a cell of 96 sites, was searched likewise. The starts had the guest both on sites and in holes, and an atom that it replaces goes to the perfect crystal. A guest beside a vacancy wasn't tried, and a large one may lie lower there. Nor was it tried on the sites of the TaN or inside that, where it may lie lower. Relaxations ran to 0.015 eV/Å, looser than the program's default, on 4 k-points with a Gaussian smearing of 0.25 eV. Each energy is a single point on 25 k-points, at a smearing of 0.15 eV, with a search for lower electronic states, extrapolated to no smearing. In those the program solves a few k-points and interpolates to the rest, which isn't its default, and the search's trials take a coarser mesh. The other cells' meshes are about as dense. The other methods are such single points on r²SCAN's lowest structures, scaled to their own volume of Ru: PBEsol (480 eV, lengths × 0.9954) and RPBE (480 eV, lengths × 1.0116). Neighbours are an element's atoms up to 1.25 times as far as its nearest. A segregation energy is a form's energy less that of the guest's lowest form in the perfect crystal, so a negative one means that the interface binds it. Whether the guest would dissolve or precipitate isn't tested.", "known_errors": "In our tests on 6 cases at interfaces, twice the area moved the lowest segregation energy by 0.04 eV on average (8% of the mean size, and at most 0.11 eV), and the change in the work of separation by 0.07 eV on average (8% of the mean size, and at most 0.18 eV). Harder searches on other potentials found a form over 0.05 eV lower, in the bulk or at the interface, in none of 20 random cases, and on the faces in 4 of 20. None of those tests had a compound wire or SiO2. ", "lab_check": "Too few measurements could be compared to pass or fail our segregation energies at interfaces. Against the only one, a loosely measured enthalpy at Al's interface with Al₂O₃, r²SCAN bound the guest too weakly, by 57% of the measured size.", "clean_interface": {"method": "r²SCAN", "surface_cells_of_wire_and_partner": [16, 13], "angle_between_their_shortest_lattice_vectors_deg": 13.9, "wire_strain_percent": 0, "partner_principal_strains_percent": [2.2, 2.2], "wire_thickness_A": 13.0, "partner_thickness_A": 10.9, "wire_atoms_in_a_full_layer": 16, "wire_atoms_added_at_the_interface": 0, "wires_outer_layers": [{"atoms": 16, "spacing_from_the_partners_first_layer_A": 2.29}], "pairs_across_the_interface": {"Ru-N": {"shortest_A": 3.73}, "Ru-Ta": {"shortest_A": 2.5, "within_3.79_A": {"pairs_per_nm2": 53.3, "mean_A": 3.03}}}, "work_of_separation_J_m2": 5.61, "work_of_parting_one_layer_within_the_wire_J_m2": 4.87, "found_by": "learned potentials' searches over translations and the number of the wire's atoms, with the lowest forms relaxed in r²SCAN. The orientation and termination were chosen, and the interface was kept sharp."}, "in_the_perfect_crystal": [{"form": "in place of Ru", "r²SCAN": {"site_without_the_guest": {"neighbours": "12 Ru at a mean 2.67 Å", "Voronoi_volume_A3": 13.5}, "guest_off_that_site_A": 0.53, "guest_to_neighbours_A": {"Ru": [2.31, 2.31, 2.31, 2.82, 2.82, 2.82, 2.82, 2.83, 2.83]}, "guest_Voronoi_volume_A3": 14.2, "largest_move_of_the_host_A": 0.08, "guest_Bader_charge_e": -0.48, "guest_Hirshfeld_moment_muB": 0.0}, "PBEsol": {"guest_Hirshfeld_moment_muB": 0.0}, "RPBE": {"guest_Hirshfeld_moment_muB": 0.0}}], "at_the_interface": [{"form": "in place of Ru, 1.2 Å from the plane", "such_places_per_nm2": 2.96, "r²SCAN": {"site_without_the_guest": {"neighbours": "1 Ta at a mean 2.50 Å and 9 Ru at a mean 2.66 Å", "Voronoi_volume_A3": 14.2}, "guest_off_that_site_A": 0.58, "guest_to_neighbours_A": {"Ru": [2.32, 2.36, 2.4, 2.43, 2.87, 2.88, 2.89], "Ta": [2.52]}, "guest_Voronoi_volume_A3": 14.2, "largest_move_of_the_host_A": 0.15, "guest_Bader_charge_e": -0.63, "guest_Hirshfeld_moment_muB": 0.0, "segregation_energy_eV": -1.37}, "PBEsol": {"guest_Hirshfeld_moment_muB": 0.0}, "RPBE": {"guest_Hirshfeld_moment_muB": 0.0}}, {"form": "in place of Ru, 0.8 Å from the plane", "such_places_per_nm2": 2.96, "r²SCAN": {"site_without_the_guest": {"neighbours": "2 Ta at a mean 2.83 Å and 9 Ru at a mean 2.68 Å", "Voronoi_volume_A3": 14.3}, "guest_off_that_site_A": 0.7, "guest_to_neighbours_A": {"Ru": [2.29, 2.29, 2.8, 2.85], "Ta": [2.38, 2.62]}, "guest_Voronoi_volume_A3": 14.8, "largest_move_of_the_host_A": 0.16, "guest_Bader_charge_e": -0.71, "guest_Hirshfeld_moment_muB": 0.0, "segregation_energy_eV": -1.04}}, {"form": "in place of Ru, 1.1 Å from the plane", "such_places_per_nm2": 2.96, "r²SCAN": {"site_without_the_guest": {"neighbours": "3 Ta at a mean 2.89 Å and 9 Ru at a mean 2.70 Å", "Voronoi_volume_A3": 14.5}, "guest_off_that_site_A": 0.55, "guest_to_neighbours_A": {"Ru": [2.34, 2.46, 2.77, 2.82], "Ta": [2.45, 2.49]}, "guest_Voronoi_volume_A3": 15.1, "largest_move_of_the_host_A": 0.12, "guest_Bader_charge_e": -0.7, "guest_Hirshfeld_moment_muB": 0.0, "segregation_energy_eV": -0.93}}, {"form": "interstitial, 0.3 Å from the plane, towards the TaN", "such_places_per_nm2": 0.99, "r²SCAN": {"nearest_site_of_the_clean_cell_A": 1.98, "guest_to_neighbours_A": {"Ta": [2.29, 2.29, 2.29], "Ru": [2.34, 2.34, 2.34], "N": [2.91, 2.91, 2.91]}, "guest_Voronoi_volume_A3": 12.5, "largest_move_of_the_host_A": 0.35, "guest_Bader_charge_e": -0.85, "guest_Hirshfeld_moment_muB": 0.0, "segregation_energy_eV": -0.88}}, {"form": "in place of Ru, 1.1 Å from the plane (the roomiest site)", "such_places_per_nm2": 2.96, "r²SCAN": {"site_without_the_guest": {"neighbours": "3 Ta at a mean 2.90 Å and 9 Ru at a mean 2.70 Å", "Voronoi_volume_A3": 14.5}, "guest_off_that_site_A": 0.53, "guest_to_neighbours_A": {"Ru": [2.36, 2.37, 2.52, 2.76, 2.77, 2.93, 2.95], "Ta": [2.41]}, "guest_Voronoi_volume_A3": 15.0, "largest_move_of_the_host_A": 0.13, "guest_Bader_charge_e": -0.62, "guest_Hirshfeld_moment_muB": 0.0, "segregation_energy_eV": -0.87}}, {"form": "in place of Ru, 3.3 Å from the plane", "such_places_per_nm2": 2.96, "r²SCAN": {"site_without_the_guest": {"neighbours": "12 Ru at a mean 2.67 Å", "Voronoi_volume_A3": 13.4}, "guest_off_that_site_A": 0.48, "guest_to_neighbours_A": {"Ru": [2.36, 2.39, 2.4, 2.44, 2.77, 2.8, 2.82, 2.88, 2.91]}, "guest_Voronoi_volume_A3": 13.9, "largest_move_of_the_host_A": 0.23, "guest_Bader_charge_e": -0.51, "guest_Hirshfeld_moment_muB": 0.0, "segregation_energy_eV": -0.64}}, {"form": "in place of Ru, 3.4 Å from the plane (the tightest site)", "such_places_per_nm2": 0.99, "r²SCAN": {"site_without_the_guest": {"neighbours": "12 Ru at a mean 2.66 Å", "Voronoi_volume_A3": 13.2}, "guest_off_that_site_A": 0.52, "guest_to_neighbours_A": {"Ru": [2.29, 2.29, 2.29, 2.81, 2.82, 2.82]}, "guest_Voronoi_volume_A3": 13.7, "largest_move_of_the_host_A": 0.09, "guest_Bader_charge_e": -0.5, "guest_Hirshfeld_moment_muB": 0.0, "segregation_energy_eV": -0.55}}], "lowest_form": {"segregation_energy_eV": {"r²SCAN": -1.37, "PBEsol": -1.41, "RPBE": -1.21}, "agreement": "The methods agree on the sign. In r²SCAN, PBEsol and RPBE the interface binds the guest. They span 0.20 eV, or 14% of the largest."}, "cohesion": {"method": "The cell is parted between its two materials by 13 Å of vacuum, with a dipole correction, and relaxed. The change in the work of separation is the guest's energy on the faces less that in its lowest form at the interface (Rice and Wang's measure), so a positive one strengthens it and a negative one embrittles it. This is ideal brittle parting, with no plasticity, and it matters only as far as the guest gathers there. r²SCAN relaxed 5 of the potential's forms on the faces. The two materials stay joined at the cell's second interface.", "lab_check": "This sort missed its lab check, of the sign of a guest's effect on adhesion. With the guest in the lowest form that counted on either face, r²SCAN (in some cases r²SCAN+rVV10) had the right sign in 12 of 13 cases where it lowers a measured adhesion, and in 6 of 11 where it raises one (3 of 11 before we found values on oxides' faces unsound, and stopped counting them). With the guest kept on the wire's face those were 9 of 13 and 9 of 11. Most of the measurements are loose, and a bare face can be far more reactive than a real one.", "doubts": ["Some of these results are doubtful; see the notes after them."], "with_the_guest_on_the_face_of_the_wire": {"form": "added, 1.9 Å beyond the outermost plane of the face of Ru", "r²SCAN": {"guest_to_neighbours_A": {"Ru": [2.48, 2.49, 2.49]}, "largest_move_of_the_host_A": 0.04, "guest_Bader_charge_e": -0.49, "guest_Hirshfeld_moment_muB": 0.0, "change_in_work_function_eV": -0.04, "segregation_energy_eV": -6.4}, "PBEsol": {"guest_Hirshfeld_moment_muB": 0.0}, "RPBE": {"guest_Hirshfeld_moment_muB": 0.0}, "change_in_work_of_separation_eV_per_guest": {"r²SCAN": -5.03, "PBEsol": -4.75, "RPBE": -4.88}, "at_this_coverage": {"r²SCAN": {"J_m2": -0.8, "percent_of_the_clean_work": -14.2}}, "agreement": "The methods agree on the sign. In r²SCAN, PBEsol and RPBE it lowers the work of this parting, which isn't the easiest. They span 0.28 eV, or 6% of the largest."}, "with_the_guest_on_the_face_of_the_other_material": {"form": "added, 1.8 Å beyond the outermost plane of the face of TaN", "r²SCAN": {"guest_to_neighbours_A": {"Ta": [2.53, 2.53, 2.53], "N": [3.19]}, "largest_move_of_the_host_A": 0.08, "guest_Bader_charge_e": -0.71, "guest_Hirshfeld_moment_muB": 0.05, "change_in_work_function_eV": -0.18, "segregation_energy_eV": -7.7}, "PBEsol": {"guest_Hirshfeld_moment_muB": 0.0}, "RPBE": {"guest_Hirshfeld_moment_muB": 0.0}, "change_in_work_of_separation_eV_per_guest": {"r²SCAN": -6.33, "PBEsol": -5.97}, "at_this_coverage": {"r²SCAN": {"J_m2": -1.0, "percent_of_the_clean_work": -17.8}}}, "notes_on_the_results": {"doubts": ["In r²SCAN, on the faces, the cell without the guest is magnetic, which may be an artefact.", "The clean Ru parts more easily within itself, so this isn't where the joint would break, and its own atoms may also gain by staying on the other face."]}}, "structure": {"about": "The lowest form at the interface, relaxed in r²SCAN, in Å, from the guest outwards. The interface is normal to z.", "cell": [[10.817, 0.0, 0.0], [-5.409, 9.368, 0.0], [-5.409, 3.123, 23.869]], "atoms": "Cl 0.00 0.00 0.00; Ru 1.36 -1.86 0.29; Ru -1.35 -0.27 -1.92; Ru -1.43 -1.91 0.30; Ru 1.41 -0.29 -1.96; Ta 0.49 0.40 2.44; Ru 0.07 2.08 -1.99; Ru 2.84 0.42 0.21; Ru -2.81 0.60 0.30; Ru 1.47 2.73 0.12; Ru -1.14 2.93 0.18; Ru 0.03 -2.65 -1.90; Ta -2.46 -0.38 2.55; Ta -0.35 -2.52 2.55; Ru -2.60 2.09 -1.89; Ru 2.80 2.01 -1.92; Ta -1.78 2.49 2.55; Ta 2.56 -1.78 2.53; Ru 0.04 0.50 -4.05; Ru 0.05 -4.19 0.29; Ru -2.65 -2.67 -1.90; Ru 2.75 -2.63 -1.91; N -1.23 0.87 3.98; N 0.86 -1.26 3.97; Ta 3.33 1.22 2.52; Ta 1.21 3.38 2.52; Ru -3.99 -0.28 -1.89; Ru -4.03 -1.82 0.26; Ru 4.15 -1.86 0.25; Ru 4.12 -0.31 -1.92; N 1.65 1.61 3.94; Ru -1.31 -1.85 -4.03; Ru 1.39 -1.85 -4.03; Ru -2.65 0.51 -4.03; Ru -3.88 2.92 0.28; Ru 2.76 0.49 -4.04; N -2.05 -2.03 4.01; Ru -1.28 4.43 -1.93; Ru 1.44 4.37 -1.94; Ru 2.83 -4.15 0.25; Ru -2.64 -4.34 0.26; Ru -1.29 2.86 -4.05; Ru 1.42 2.83 -4.06; Ta -3.29 -3.18 2.51; Ru -5.37 0.44 0.22; Ta 0.43 0.40 5.38; N -0.45 3.75 3.98; N 3.76 -0.54 3.97; Ta -4.62 1.83 2.52; N -4.15 0.15 3.98; Ru 0.06 -4.18 -4.02; Ta -2.48 -0.33 5.40; Ta -0.40 -2.48 5.40; Ru -5.31 2.07 -1.90; N 2.90 -3.45 4.00; Ru 4.11 -1.86 -4.02; N -3.36 3.03 4.01; Ta 5.43 -1.05 2.53; Ta -1.66 2.55 5.40; Ta 2.51 -1.75 5.40; Ru -3.99 4.43 -1.90; Ru -1.30 -0.29 -6.19; Ru -3.98 2.85 -4.01; Ru 1.40 -0.27 -6.19; Ru 5.48 -2.63 -1.90; Ru 4.13 2.83 -4.01; Ru 2.76 -4.18 -4.02; Ta 1.25 3.28 5.39; Ta 3.34 1.13 5.39; Ta 4.52 -3.96 2.52; Ta -3.78 4.70 2.53; Ru 0.05 2.07 -6.21; Ru 0.04 -2.62 -6.18; Ru 5.47 0.51 -4.01; Ru 5.56 -4.18 0.21; N -1.22 0.87 6.83; N 0.86 -1.27 6.83; Ru -2.65 2.07 -6.18; Ru 2.76 2.07 -6.19; Ta -3.32 -3.21 5.40; Ru -6.63 2.77 0.25; N 1.68 1.60 6.83; Ru -2.66 -2.64 -6.17; Ru 2.73 -2.61 -6.18; Ta -4.57 1.83 5.40; Ru -4.00 -0.28 -6.15; Ru 4.11 -0.27 -6.15; N -2.06 -2.01 6.83; N 5.83 -2.73 3.97; Ta -5.40 -1.04 5.40; N -6.23 2.35 4.01; N -0.41 3.76 6.84; N 3.76 -0.56 6.83; Ru 5.47 -4.19 -4.03; N -4.14 0.15 6.84; Ru -1.30 -4.97 -6.18; Ru 1.40 -4.95 -6.18; Ta -3.74 4.72 5.41; Ta 4.58 -3.93 5.40; Ru 6.82 -1.85 -4.02; N -3.31 3.03 6.84; Ta -6.65 4.05 2.54; N 2.93 -3.44 6.83; Ru -6.68 4.38 -1.90; Ta 0.45 0.40 8.27; Ru 0.04 0.50 -8.33; Ru -5.34 2.08 -6.17; N -5.40 5.20 4.02; Ru 1.36 -1.83 -8.29; Ru -1.34 -1.87 -8.31; Ru 5.45 -2.62 -6.15; Ta -0.39 -2.49 8.26; Ta -2.47 -0.33 8.27; Ru -2.65 0.49 -8.28; Ru 2.75 0.53 -8.29; Ta -1.64 2.55 8.28; Ta 2.52 -1.76 8.27; Ru -1.32 2.85 -8.33; Ru 1.40 2.85 -8.34; Ru 4.10 -4.96 -6.20; Ta 1.26 3.28 8.27; Ta 3.35 1.12 8.27; Ru 0.04 -4.18 -8.32; Ru 4.06 -1.81 -8.24; N 5.83 -2.73 6.84; Ta -6.65 4.00 5.41; Ta -3.31 -3.21 8.27; N -6.23 2.32 6.83; Ta -4.55 1.83 8.27; Ru -3.99 2.87 -8.29; Ru 2.72 -4.14 -8.30; Ru 4.14 2.85 -8.31; N 0.88 -1.30 9.67; N -1.20 0.85 9.70; Ru 5.49 0.52 -8.23; Ta -5.39 -1.05 8.28; Ta -0.82 5.44 8.27; N 1.70 1.62 9.70; Ru 8.18 -4.20 -4.02; N -2.03 -2.03 9.66; N -5.39 5.20 6.83; Ta -3.72 4.71 8.26; N -8.32 4.50 4.00; N -0.42 3.75 9.70; N 3.78 -0.56 9.70; Ru 6.81 -4.97 -6.20; N -4.12 0.14 9.70; Ru -1.32 -0.30 -10.46; Ru 1.44 -0.17 -10.46; N -3.32 3.02 9.67; Ru 0.03 2.07 -10.47; Ru 5.42 -4.18 -8.29; Ru -0.01 -2.63 -10.49; Ru 6.80 -1.88 -8.24; Ru -2.62 1.98 -10.46; Ru 2.76 2.10 -10.46; Ru 2.69 -2.48 -10.45; Ru 4.16 -0.19 -10.31; Ta 0.55 0.35 11.15; N -4.98 -2.73 9.70; Ta -6.64 4.00 8.26; Ta -0.34 -2.52 11.12; Ta -2.41 -0.38 11.15; Ta -1.72 2.48 11.15; Ta 2.55 -1.80 11.15; N -2.49 5.91 9.66; N -8.32 4.48 6.83; Ru 1.38 -4.91 -10.49; N -6.20 2.34 9.66; Ta 1.26 3.39 11.15; Ru 5.34 -2.59 -10.31; Ru 5.57 2.04 -10.45; Ta -3.29 -3.17 11.15; Ta -4.59 1.82 11.15; N -5.38 5.20 9.64; Ru 4.05 -4.94 -10.46; Ru 6.82 -0.37 -10.31; Ru 8.16 -4.21 -8.29; Ta -5.38 -1.05 11.15; Ta -0.88 5.41 11.15; Ta -3.77 4.69 11.12; Ru 6.68 -4.95 -10.46; Ta -7.44 1.19 11.15; Ru 8.05 -2.71 -10.45; N -8.29 4.50 9.67; Ta -6.62 4.05 11.12; Ru 9.53 -4.98 -10.49"}, "run_times": ["relaxations with the learned potential PET-MAD, which propose the guest's sites, 3 runs (96 to 187 atoms): 72 to 349 s each on 16 vCPUs (AMD EPYC, Intel Xeon).", "r²SCAN relaxation, 4 runs (96 to 97 atoms): 80 to 389 s each on 8 vCPUs (AMD EPYC, Intel Xeon).", "r²SCAN single point, with a search for lower electronic states, in the DFT code, 2 runs (96 atoms): 664 to 1,435 s each on 8 vCPUs (AMD EPYC, Intel Xeon).", "PBEsol stresses of the perfect crystal, for its lattice, in the DFT code (2 atoms): 13 s on 16 vCPUs (AMD EPYC).", "PBEsol single point, with a search for lower electronic states, in the DFT code, 2 runs (96 atoms): 462 to 578 s each on 8 vCPUs (AMD EPYC).", "RPBE stresses of the perfect crystal, for its lattice, in the DFT code (2 atoms): 13 s on 16 vCPUs (AMD EPYC).", "RPBE single point, with a search for lower electronic states, in the DFT code, 2 runs (96 atoms): 418 to 588 s each on 8 vCPUs (AMD EPYC).", "r²SCAN relaxation, 18 runs (187 to 188 atoms): 480 to 2,214 s each on 16 vCPUs (AMD EPYC, Intel Xeon).", "r²SCAN single point, with a search for lower electronic states, in the DFT code, 8 runs (187 to 188 atoms): 1,947 to 3,253 s each on 16 vCPUs (AMD EPYC, Intel Xeon).", "PBEsol single point, with a search for lower electronic states, in the DFT code (187 atoms): 1,153 s on 16 vCPUs (AMD EPYC).", "PBEsol single point, with a search for lower electronic states, in the DFT code, 2 runs (187 atoms): 41 to 51 s each on one H200.", "RPBE single point, with a search for lower electronic states, in the DFT code (187 atoms): 1,366 s on 16 vCPUs (AMD EPYC).", "RPBE single point, with a search for lower electronic states, in the DFT code, 2 runs (187 atoms): 46 to 58 s each on one H200.", "r²SCAN relaxation (187 atoms): 22 s on one H200.", "r²SCAN relaxation, 2 runs (187 to 188 atoms): 28 to 31 s each on one H100.", "r²SCAN single point, with a search for lower electronic states, in the DFT code (187 atoms): 308 s on one H200.", "r²SCAN single point, with a search for lower electronic states, in the DFT code, 3 runs (187 to 188 atoms): 125 to 135 s each on one H100.", "PBEsol single point, with a search for lower electronic states, in the DFT code, 3 runs (187 to 188 atoms): 45 to 88 s each on one H100.", "RPBE single point, with a search for lower electronic states, in the DFT code, 3 runs (187 to 188 atoms): 67 to 142 s each on one H100."]}